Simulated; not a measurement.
{"material": "amorphous Zr₀.₈Nb₀.₂O₂.₁ on 4H-SiC", "family": "amorphous insulators on GaN and silicon carbide", "design": {"channel": "4H-SiC", "host": "Zr", "guest": "Nb", "share": 0.2, "nitrogen": 0}, "what": "one periodic stack of amorphous Zr₀.₈Nb₀.₂O₂.₁ and 4H-SiC(0001), with two interfaces", "formula": "Nb6Zr24C120H24O75Si120", "method": "Quenched from the melt with the learned potential PET-MAD, and partly relaxed in r²SCAN with the channel's inner planes held. The barriers use this stack's line-up, HSE06 edges for the channel, and dielectric-dependent PBE0 edges for the vibrating glass. The channel is two mirrored halves, whose backs are capped with hydrogen and face each other across a gap.", "check_against_measurements": {"summary": "Barriers for holes were compared with 18 photoemission values from three groups, mostly of simple oxides on GaN. A change of insulator within one group's values was 0.63 eV off, against 1.03 eV for predicting no change, but among the metal oxides alone it was hardly better than predicting no change. Barriers for electrons failed the same check (1.6 eV off, no better than no change), and oxynitrides, the interface's own dipole and the other properties are unchecked.", "properties": {"barrier for holes": {"bar": "missed, with an error in a change of 0.63 eV, where 0.5 was allowed and predicting no change gives 1.03", "least_change_taken_as_resolved": "0.65 eV"}}, "failed": {"barrier for electrons": "an error in a change of 1.63 eV, against a bar of 0.50 and 1.60 for predicting no change"}}, "known_limit": "Against 12 measured cases on GaN and SiC, ten of this method's conduction edges were within about 0.8 eV, as often high as low. MgO's was about 3 eV too low, and that of an oxide of Al and Ti 1.5 eV too high. So a change in the barrier for electrons between insulators was no better than predicting none.", "caveats": ["By our own rule, a cell is partly crystallised if its cations' strongest Bragg peak is over half a perfect crystal's. Glassy ones have 0.15 to 0.4 of it, and some lie between.", "The hybrid's gaps of these glasses can miss those of real films by about 2 eV either way. Silica's is 9.9 eV against a measured 8.9 (Afanas'ev and Stesmans, 2000), and MgO's barriers on GaN are 2.3 eV for holes and 0.1 for electrons, against a measured 1.2 and 2.8 (Supardan and colleagues, 2019)."], "quench_ps": 13.8, "partly_crystallised": false, "strongest_bragg_peak_of_the_cations": 0.299, "barriers_ev": {"electrons": 0.023, "holes": 2.112}, "r2scan_gap_at_one_k_point_ev": 2.09, "largest_force_left_ev_angstrom": 0.158, "structure_from_learned_potential": {"lattice_angstrom": [[9.228, 5.328, 0.0], [-9.228, 5.328, 0.0], [0.0, 0.0, 45.347]], "sites_fractional": [["Si", 0.9981, 0.4999, 0.6036], ["Si", 0.1682, 0.8354, 0.6064], ["Si", 0.0031, 0.009, 0.606], ["Si", 0.1689, 0.3387, 0.6032], ["Si", 0.3318, 0.6685, 0.6036], ["Si", 0.3326, 0.172, 0.6036], ["Si", 0.4999, 0.5045, 0.6048], ["Si", 0.6653, 0.8338, 0.6035], ["Si", 0.4964, 0.0018, 0.6046], ["Si", 0.6623, 0.3357, 0.6055], ["Si", 0.832, 0.6681, 0.6058], ["Si", 0.8299, 0.1657, 0.605], ["C", 0.1648, 0.6685, 0.5906], ["C", 0.3315, 0.0025, 0.5909], ["C", 0.1667, 0.1708, 0.5899], ["C", 0.3346, 0.5037, 0.5899], ["C", 0.499, 0.8365, 0.5903], ["C", 0.4995, 0.3377, 0.5904], ["C", 0.6669, 0.6685, 0.5905], ["C", 0.8335, 0.0014, 0.5909], ["C", 0.6646, 0.1693, 0.5914], ["C", 0.8309, 0.5008, 0.5911], ["C", 0.0008, 0.8375, 0.5931], ["C", 0.9979, 0.3323, 0.5907], ["Si", 0.1663, 0.6673, 0.549], ["Si", 0.3328, 0.0001, 0.5491], ["Si", 0.1665, 0.1671, 0.5487], ["Si", 0.3338, 0.5005, 0.5486], ["Si", 0.4998, 0.8341, 0.5488], ["Si", 0.5001, 0.3343, 0.5489], ["Si", 0.6668, 0.6668, 0.549], ["Si", 0.8337, 0.0003, 0.5491], ["Si", 0.6663, 0.1673, 0.5493], ["Si", 0.8325, 0.5, 0.5492], ["Si", 0.0002, 0.8342, 0.55], ["Si", 0.9993, 0.3327, 0.5489], ["C", 0.1667, 0.5, 0.535], ["C", 0.3333, 0.8333, 0.535], ["C", 0.1667, 1.0, 0.535], ["C", 0.3333, 0.3333, 0.535], ["C", 0.5, 0.6667, 0.535], ["C", 0.5, 0.1667, 0.535], ["C", 0.6667, 0.5, 0.535], ["C", 0.8333, 0.8333, 0.535], ["C", 0.6667, 1.0, 0.535], ["C", 0.8333, 0.3333, 0.535], ["C", 0.0, 0.6667, 0.535], ["C", 0.0, 0.1667, 0.535], ["Si", 0.1667, 0.5, 0.4933], ["Si", 0.3333, 0.8333, 0.4933], ["Si", 0.1667, 1.0, 0.4933], ["Si", 0.3333, 0.3333, 0.4933], ["Si", 0.5, 0.6667, 0.4933], ["Si", 0.5, 0.1667, 0.4933], ["Si", 0.6667, 0.5, 0.4933], ["Si", 0.8333, 0.8333, 0.4933], ["Si", 0.6667, 1.0, 0.4933], ["Si", 0.8333, 0.3333, 0.4933], ["Si", 0.0, 0.6667, 0.4933], ["Si", 0.0, 0.1667, 0.4933], ["C", 0.1667, 0.6667, 0.4794], ["C", 0.3333, 0.0, 0.4794], ["C", 0.1667, 0.1667, 0.4794], ["C", 0.3333, 0.5, 0.4794], ["C", 0.5, 0.8333, 0.4794], ["C", 0.5, 0.3333, 0.4794], ["C", 0.6667, 0.6667, 0.4794], ["C", 0.8333, 0.0, 0.4794], ["C", 0.6667, 0.1667, 0.4794], ["C", 0.8333, 0.5, 0.4794], ["C", 0.0, 0.8333, 0.4794], ["C", 0.0, 0.3333, 0.4794], ["Si", 0.1667, 0.6667, 0.4377], ["Si", 0.3333, 0.0, 0.4377], ["Si", 0.1667, 0.1667, 0.4377], ["Si", 0.3333, 0.5, 0.4377], ["Si", 0.5, 0.8333, 0.4377], ["Si", 0.5, 0.3333, 0.4377], ["Si", 0.6667, 0.6667, 0.4377], ["Si", 0.8333, 0.0, 0.4377], ["Si", 0.6667, 0.1667, 0.4377], ["Si", 0.8333, 0.5, 0.4377], ["Si", 0.0, 0.8333, 0.4377], ["Si", 0.0, 0.3333, 0.4377], ["C", 1.0, 0.5, 0.424], ["C", 0.1667, 0.8333, 0.424], ["C", 0.0, 0.0, 0.424], ["C", 0.1667, 0.3333, 0.424], ["C", 0.3333, 0.6667, 0.424], ["C", 0.3333, 0.1667, 0.424], ["C", 0.5, 0.5, 0.424], ["C", 0.6667, 0.8333, 0.424], ["C", 0.5, 1.0, 0.424], ["C", 0.6667, 0.3333, 0.424], ["C", 0.8333, 0.6667, 0.424], ["C", 0.8333, 0.1667, 0.424], ["Si", 1.0, 0.5, 0.3822], ["Si", 0.1667, 0.8333, 0.3822], ["Si", 0.0, 0.0, 0.3822], ["Si", 0.1667, 0.3333, 0.3822], ["Si", 0.3333, 0.6667, 0.3822], ["Si", 0.3333, 0.1667, 0.3822], ["Si", 0.5, 0.5, 0.3822], ["Si", 0.6667, 0.8333, 0.3822], ["Si", 0.5, 1.0, 0.3822], ["Si", 0.6667, 0.3333, 0.3822], ["Si", 0.8333, 0.6667, 0.3822], ["Si", 0.8333, 0.1667, 0.3822], ["C", 0.1667, 0.6667, 0.3683], ["C", 0.3333, 0.0, 0.3683], ["C", 0.1667, 0.1667, 0.3683], ["C", 0.3333, 0.5, 0.3683], ["C", 0.5, 0.8333, 0.3683], ["C", 0.5, 0.3333, 0.3683], ["C", 0.6667, 0.6667, 0.3683], ["C", 0.8333, 0.0, 0.3683], ["C", 0.6667, 0.1667, 0.3683], ["C", 0.8333, 0.5, 0.3683], ["C", 0.0, 0.8333, 0.3683], ["C", 0.0, 0.3333, 0.3683], ["H", 0.1667, 0.6667, 0.3447], ["H", 0.3333, 0.0, 0.3447], ["H", 0.1667, 0.1667, 0.3447], ["H", 0.3333, 0.5, 0.3447], ["H", 0.5, 0.8333, 0.3447], ["H", 0.5, 0.3333, 0.3447], ["H", 0.6667, 0.6667, 0.3447], ["H", 0.8333, 0.0, 0.3447], ["H", 0.6667, 0.1667, 0.3447], ["H", 0.8333, 0.5, 0.3447], ["H", 0.0, 0.8333, 0.3447], ["H", 0.0, 0.3333, 0.3447], ["Si", 0.0021, 0.5051, 0.9988], ["Si", 0.1701, 0.835, 0.0001], ["Si", 0.0045, 0.0044, 0.9991], ["Si", 0.1666, 0.3353, 0.0024], ["Si", 0.3321, 0.6647, 0.9992], ["Si", 0.3346, 0.1679, 0.9984], ["Si", 0.5027, 0.5019, 0.0004], ["Si", 0.6668, 0.8319, 0.999], ["Si", 0.5005, 0.0025, 0.001], ["Si", 0.6729, 0.337, 0.0004], ["Si", 0.836, 0.668, 0.0007], ["Si", 0.8315, 0.1677, 0.0013], ["C", 0.1688, 0.6675, 0.0137], ["C", 0.3339, 0.0027, 0.0139], ["C", 0.1693, 0.1688, 0.014], ["C", 0.3358, 0.5017, 0.0141], ["C", 0.4997, 0.8323, 0.0129], ["C", 0.5019, 0.3342, 0.0127], ["C", 0.6682, 0.6676, 0.0141], ["C", 0.8342, 1.0, 0.0131], ["C", 0.6671, 0.1681, 0.0148], ["C", 0.8375, 0.5035, 0.0145], ["C", 0.0029, 0.8367, 0.0131], ["C", 0.999, 0.3361, 0.0139], ["Si", 0.167, 0.6667, 0.0553], ["Si", 0.3332, 0.0007, 0.0554], ["Si", 0.1672, 0.1665, 0.0555], ["Si", 0.3341, 0.5007, 0.0557], ["Si", 0.4998, 0.8328, 0.0551], ["Si", 0.5001, 0.3332, 0.055], ["Si", 0.6668, 0.6668, 0.0556], ["Si", 0.8334, 0.9996, 0.0551], ["Si", 0.6667, 0.167, 0.0559], ["Si", 0.8344, 0.5007, 0.0556], ["Si", 0.0006, 0.8341, 0.0552], ["Si", 0.9994, 0.3341, 0.0556], ["C", 0.1667, 0.5, 0.0693], ["C", 0.3333, 0.8333, 0.0693], ["C", 0.1667, 1.0, 0.0693], ["C", 0.3333, 0.3333, 0.0693], ["C", 0.5, 0.6667, 0.0693], ["C", 0.5, 0.1667, 0.0693], ["C", 0.6667, 0.5, 0.0693], ["C", 0.8333, 0.8333, 0.0693], ["C", 0.6667, 1.0, 0.0693], ["C", 0.8333, 0.3333, 0.0693], ["C", 0.0, 0.6667, 0.0693], ["C", 0.0, 0.1667, 0.0693], ["Si", 0.1667, 0.5, 0.111], ["Si", 0.3333, 0.8333, 0.111], ["Si", 0.1667, 1.0, 0.111], ["Si", 0.3333, 0.3333, 0.111], ["Si", 0.5, 0.6667, 0.111], ["Si", 0.5, 0.1667, 0.111], ["Si", 0.6667, 0.5, 0.111], ["Si", 0.8333, 0.8333, 0.111], ["Si", 0.6667, 1.0, 0.111], ["Si", 0.8333, 0.3333, 0.111], ["Si", 0.0, 0.6667, 0.111], ["Si", 0.0, 0.1667, 0.111], ["C", 0.1667, 0.6667, 0.125], ["C", 0.3333, 0.0, 0.125], ["C", 0.1667, 0.1667, 0.125], ["C", 0.3333, 0.5, 0.125], ["C", 0.5, 0.8333, 0.125], ["C", 0.5, 0.3333, 0.125], ["C", 0.6667, 0.6667, 0.125], ["C", 0.8333, 0.0, 0.125], ["C", 0.6667, 0.1667, 0.125], ["C", 0.8333, 0.5, 0.125], ["C", 0.0, 0.8333, 0.125], ["C", 0.0, 0.3333, 0.125], ["Si", 0.1667, 0.6667, 0.1666], ["Si", 0.3333, 0.0, 0.1666], ["Si", 0.1667, 0.1667, 0.1666], ["Si", 0.3333, 0.5, 0.1666], ["Si", 0.5, 0.8333, 0.1666], ["Si", 0.5, 0.3333, 0.1666], ["Si", 0.6667, 0.6667, 0.1666], ["Si", 0.8333, 0.0, 0.1666], ["Si", 0.6667, 0.1667, 0.1666], ["Si", 0.8333, 0.5, 0.1666], ["Si", 0.0, 0.8333, 0.1666], ["Si", 0.0, 0.3333, 0.1666], ["C", 1.0, 0.5, 0.1803], ["C", 0.1667, 0.8333, 0.1803], ["C", 0.0, 0.0, 0.1803], ["C", 0.1667, 0.3333, 0.1803], ["C", 0.3333, 0.6667, 0.1803], ["C", 0.3333, 0.1667, 0.1803], ["C", 0.5, 0.5, 0.1803], ["C", 0.6667, 0.8333, 0.1803], ["C", 0.5, 1.0, 0.1803], ["C", 0.6667, 0.3333, 0.1803], ["C", 0.8333, 0.6667, 0.1803], ["C", 0.8333, 0.1667, 0.1803], ["Si", 1.0, 0.5, 0.2221], ["Si", 0.1667, 0.8333, 0.2221], ["Si", 0.0, 0.0, 0.2221], ["Si", 0.1667, 0.3333, 0.2221], ["Si", 0.3333, 0.6667, 0.2221], ["Si", 0.3333, 0.1667, 0.2221], ["Si", 0.5, 0.5, 0.2221], ["Si", 0.6667, 0.8333, 0.2221], ["Si", 0.5, 1.0, 0.2221], ["Si", 0.6667, 0.3333, 0.2221], ["Si", 0.8333, 0.6667, 0.2221], ["Si", 0.8333, 0.1667, 0.2221], ["C", 0.1667, 0.6667, 0.236], ["C", 0.3333, 0.0, 0.236], ["C", 0.1667, 0.1667, 0.236], ["C", 0.3333, 0.5, 0.236], ["C", 0.5, 0.8333, 0.236], ["C", 0.5, 0.3333, 0.236], ["C", 0.6667, 0.6667, 0.236], ["C", 0.8333, 0.0, 0.236], ["C", 0.6667, 0.1667, 0.236], ["C", 0.8333, 0.5, 0.236], ["C", 0.0, 0.8333, 0.236], ["C", 0.0, 0.3333, 0.236], ["H", 0.1667, 0.6667, 0.2596], ["H", 0.3333, 0.0, 0.2596], ["H", 0.1667, 0.1667, 0.2596], ["H", 0.3333, 0.5, 0.2596], ["H", 0.5, 0.8333, 0.2596], ["H", 0.5, 0.3333, 0.2596], ["H", 0.6667, 0.6667, 0.2596], ["H", 0.8333, 0.0, 0.2596], ["H", 0.6667, 0.1667, 0.2596], ["H", 0.8333, 0.5, 0.2596], ["H", 0.0, 0.8333, 0.2596], ["H", 0.0, 0.3333, 0.2596], ["O", 0.1891, 0.5718, 0.6886], ["Zr", 0.1037, 0.3638, 0.8793], ["Zr", 0.2387, 0.0764, 0.9225], ["O", 0.6975, 0.3479, 0.9654], ["Zr", 0.1703, 0.3449, 0.8138], ["O", 0.6608, 0.8372, 0.6397], ["O", 0.5159, 0.8608, 0.81], ["O", 0.586, 0.6453, 0.8459], ["O", 0.5535, 0.1504, 0.758], ["Zr", 0.8239, 0.4089, 0.9297], ["O", 0.9988, 0.6192, 0.9083], ["O", 0.8697, 0.6196, 0.8563], ["O", 0.5035, 0.516, 0.6412], ["O", 0.9745, 0.3354, 0.9156], ["O", 0.374, 0.1727, 0.891], ["Zr", 0.9918, 0.175, 0.9382], ["O", 0.8851, 0.8899, 0.8438], ["Zr", 0.7001, 0.5084, 0.6725], ["O", 0.213, 0.2771, 0.8539], ["O", 0.1168, 0.7879, 0.7076], ["O", 0.8065, 0.1611, 0.7427], ["Zr", 0.4495, 0.4185, 0.7266], ["O", 0.1981, 0.2803, 0.9155], ["Zr", 0.0251, 0.7966, 0.878], ["O", 0.6088, 0.6881, 0.7882], ["O", 0.8148, 0.1484, 0.6413], ["O", 0.6641, 0.8195, 0.9627], ["O", 0.0875, 0.4319, 0.8405], ["O", 0.5366, 0.3269, 0.6972], ["Nb", 0.4267, 0.7019, 0.7734], ["O", 0.2503, 0.5641, 0.9037], ["Zr", 0.5111, 0.4804, 0.8081], ["O", 0.1793, 0.3486, 0.6395], ["O", 0.3229, 0.2631, 0.8057], ["O", 0.0047, 0.0002, 0.7371], ["O", 0.9348, 0.1635, 0.8679], ["Nb", 0.9268, 0.0985, 0.7574], ["O", 0.3327, 0.6652, 0.6392], ["O", 0.3186, 0.7578, 0.8542], ["O", 0.5866, 0.5901, 0.6975], ["O", 0.2045, 0.879, 0.9083], ["Zr", 0.6295, 0.027, 0.9315], ["Zr", 0.3303, 0.1655, 0.8481], ["O", 0.4609, 0.8495, 0.9123], ["Zr", 0.6952, 0.6749, 0.9361], ["O", 0.0181, 0.026, 0.9629], ["Zr", 0.4556, 0.7322, 0.8787], ["Zr", 0.3294, 0.481, 0.9359], ["O", 0.3181, 0.2053, 0.7418], ["O", 0.3328, 0.1813, 0.6396], ["O", 0.3085, 0.3889, 0.692], ["O", 0.5019, 0.5121, 0.9635], ["Zr", 0.2602, 0.7871, 0.6788], ["O", 0.2647, 0.7162, 0.7859], ["Zr", 0.9875, 0.4166, 0.6787], ["Nb", 0.4079, 0.168, 0.7752], ["O", 0.1626, 0.3401, 0.9663], ["Zr", 0.1785, 0.9736, 0.7266], ["O", 0.659, 0.9018, 0.8653], ["Zr", 0.6926, 0.8433, 0.8197], ["Nb", 0.1428, 0.2023, 0.6694], ["O", 0.8309, 0.9919, 0.7902], ["Zr", 0.4132, 0.5921, 0.6724], ["O", 0.0217, 0.0468, 0.6418], ["O", 0.6835, 0.2096, 0.9134], ["O", 0.6423, 0.3344, 0.6421], ["O", 0.9935, 0.4872, 0.6393], ["O", 0.0475, 0.9998, 0.8968], ["O", 0.8184, 0.6535, 0.6415], ["O", 0.1878, 0.9295, 0.8468], ["O", 0.8069, 0.7613, 0.8973], ["O", 0.1843, 0.8342, 0.6423], ["Zr", 0.4553, 0.1538, 0.6716], ["O", 0.3834, 0.5479, 0.7474], ["O", 0.5091, 0.5948, 0.9073], ["O", 0.3811, 0.9931, 0.7047], ["O", 0.8301, 0.6664, 0.9647], ["O", 0.2224, 0.1013, 0.6893], ["O", 0.8495, 0.475, 0.6922], ["O", 0.0727, 0.2633, 0.7753], ["O", 0.5404, 0.4015, 0.7697], ["Zr", 0.3221, 0.8659, 0.8184], ["O", 0.3493, 0.5274, 0.8076], ["O", 0.1772, 0.8316, 0.9643], ["O", 0.6966, 0.4916, 0.9139], ["O", 0.539, 0.3768, 0.8447], ["O", 0.8286, 0.1666, 0.9648], ["O", 0.3146, 0.6425, 0.9623], ["O", 0.2542, 0.9727, 0.77], ["O", 0.6394, 0.139, 0.6861], ["O", 0.7369, 0.9725, 0.7001], ["O", 0.0072, 0.5202, 0.9624], ["Nb", 0.8612, 0.9745, 0.8781], ["O", 0.014, 0.2365, 0.6901], ["O", 0.5062, 0.0085, 0.9655], ["Zr", 0.6014, 0.0441, 0.7266], ["Zr", 0.6773, 0.5477, 0.8719], ["O", 0.4279, 0.0925, 0.8169], ["O", 0.5176, 0.8531, 0.7477], ["O", 0.4696, 0.8099, 0.6848], ["Nb", 0.665, 0.9842, 0.6656], ["Zr", 0.1805, 0.7031, 0.9321], ["O", 0.3281, 0.1635, 0.9622], ["O", 0.8081, 0.0095, 0.9186], ["O", 0.4937, 0.0046, 0.6413]]}, "structure_after_r2scan": {"lattice_angstrom": [[9.228, 5.328, 0.0], [-9.228, 5.328, 0.0], [0.0, 0.0, 45.347]], "sites_fractional": [["Si", 0.9993, 0.4984, 0.6036], ["Si", 0.1693, 0.8328, 0.6062], ["Si", 0.0027, 0.0049, 0.6052], ["Si", 0.1679, 0.335, 0.6036], ["Si", 0.3318, 0.6651, 0.6038], ["Si", 0.3331, 0.1695, 0.6037], ["Si", 0.4995, 0.5016, 0.6044], ["Si", 0.6662, 0.8317, 0.6026], ["Si", 0.4975, 0.9989, 0.6041], ["Si", 0.6624, 0.3321, 0.6051], ["Si", 0.8313, 0.664, 0.6058], ["Si", 0.8309, 0.1643, 0.6048], ["C", 0.1656, 0.6665, 0.5906], ["C", 0.3324, 0.0007, 0.5909], ["C", 0.1671, 0.1683, 0.59], ["C", 0.3335, 0.5003, 0.5901], ["C", 0.4988, 0.8332, 0.5903], ["C", 0.4997, 0.3352, 0.5904], ["C", 0.6671, 0.666, 0.5904], ["C", 0.8342, 0.0001, 0.5906], ["C", 0.6653, 0.1666, 0.5912], ["C", 0.8314, 0.4982, 0.5911], ["C", 0.0004, 0.8339, 0.5931], ["C", 0.9984, 0.3307, 0.5907], ["Si", 0.1664, 0.6669, 0.549], ["Si", 0.333, 0.9999, 0.5491], ["Si", 0.1666, 0.1669, 0.5487], ["Si", 0.3335, 0.4999, 0.5487], ["Si", 0.4995, 0.8333, 0.5487], ["Si", 0.5001, 0.3339, 0.5489], ["Si", 0.6668, 0.6662, 0.5489], ["Si", 0.8339, 0.0003, 0.5489], ["Si", 0.6664, 0.1669, 0.5492], ["Si", 0.8325, 0.4995, 0.5492], ["Si", 0.0, 0.8333, 0.5499], ["Si", 0.9994, 0.3323, 0.5489], ["C", 0.1667, 0.5, 0.535], ["C", 0.3333, 0.8333, 0.535], ["C", 0.1667, 1.0, 0.535], ["C", 0.3333, 0.3333, 0.535], ["C", 0.5, 0.6667, 0.535], ["C", 0.5, 0.1667, 0.535], ["C", 0.6667, 0.5, 0.535], ["C", 0.8333, 0.8333, 0.535], ["C", 0.6667, 1.0, 0.535], ["C", 0.8333, 0.3333, 0.535], ["C", 0.0, 0.6667, 0.535], ["C", 0.0, 0.1667, 0.535], ["Si", 0.1667, 0.5, 0.4933], ["Si", 0.3333, 0.8333, 0.4933], ["Si", 0.1667, 1.0, 0.4933], ["Si", 0.3333, 0.3333, 0.4933], ["Si", 0.5, 0.6667, 0.4933], ["Si", 0.5, 0.1667, 0.4933], ["Si", 0.6667, 0.5, 0.4933], ["Si", 0.8333, 0.8333, 0.4933], ["Si", 0.6667, 1.0, 0.4933], ["Si", 0.8333, 0.3333, 0.4933], ["Si", 0.0, 0.6667, 0.4933], ["Si", 0.0, 0.1667, 0.4933], ["C", 0.1667, 0.6667, 0.4794], ["C", 0.3333, 0.0, 0.4794], ["C", 0.1667, 0.1667, 0.4794], ["C", 0.3333, 0.5, 0.4794], ["C", 0.5, 0.8333, 0.4794], ["C", 0.5, 0.3333, 0.4794], ["C", 0.6667, 0.6667, 0.4794], ["C", 0.8333, 0.0, 0.4794], ["C", 0.6667, 0.1667, 0.4794], ["C", 0.8333, 0.5, 0.4794], ["C", 0.0, 0.8333, 0.4794], ["C", 0.0, 0.3333, 0.4794], ["Si", 0.1667, 0.6667, 0.4377], ["Si", 0.3333, 0.0, 0.4377], ["Si", 0.1667, 0.1667, 0.4377], ["Si", 0.3333, 0.5, 0.4377], ["Si", 0.5, 0.8333, 0.4377], ["Si", 0.5, 0.3333, 0.4377], ["Si", 0.6667, 0.6667, 0.4377], ["Si", 0.8333, 0.0, 0.4377], ["Si", 0.6667, 0.1667, 0.4377], ["Si", 0.8333, 0.5, 0.4377], ["Si", 0.0, 0.8333, 0.4377], ["Si", 0.0, 0.3333, 0.4377], ["C", 1.0, 0.5, 0.424], ["C", 0.1667, 0.8333, 0.424], ["C", 0.0, 0.0, 0.424], ["C", 0.1667, 0.3333, 0.424], ["C", 0.3333, 0.6667, 0.424], ["C", 0.3333, 0.1667, 0.424], ["C", 0.5, 0.5, 0.424], ["C", 0.6667, 0.8333, 0.424], ["C", 0.5, 1.0, 0.424], ["C", 0.6667, 0.3333, 0.424], ["C", 0.8333, 0.6667, 0.424], ["C", 0.8333, 0.1667, 0.424], ["Si", 1.0, 0.5, 0.3822], ["Si", 0.1667, 0.8333, 0.3822], ["Si", 0.0, 0.0, 0.3822], ["Si", 0.1667, 0.3333, 0.3822], ["Si", 0.3333, 0.6667, 0.3822], ["Si", 0.3333, 0.1667, 0.3822], ["Si", 0.5, 0.5, 0.3822], ["Si", 0.6667, 0.8333, 0.3822], ["Si", 0.5, 1.0, 0.3822], ["Si", 0.6667, 0.3333, 0.3822], ["Si", 0.8333, 0.6667, 0.3822], ["Si", 0.8333, 0.1667, 0.3822], ["C", 0.1667, 0.6667, 0.3683], ["C", 0.3333, 0.0, 0.3683], ["C", 0.1667, 0.1667, 0.3683], ["C", 0.3333, 0.5, 0.3683], ["C", 0.5, 0.8333, 0.3683], ["C", 0.5, 0.3333, 0.3683], ["C", 0.6667, 0.6667, 0.3683], ["C", 0.8333, 0.0, 0.3683], ["C", 0.6667, 0.1667, 0.3683], ["C", 0.8333, 0.5, 0.3683], ["C", 0.0, 0.8333, 0.3683], ["C", 0.0, 0.3333, 0.3683], ["H", 0.1667, 0.6667, 0.3447], ["H", 0.3333, 0.0, 0.3447], ["H", 0.1667, 0.1667, 0.3447], ["H", 0.3333, 0.5, 0.3447], ["H", 0.5, 0.8333, 0.3447], ["H", 0.5, 0.3333, 0.3447], ["H", 0.6667, 0.6667, 0.3447], ["H", 0.8333, 0.0, 0.3447], ["H", 0.6667, 0.1667, 0.3447], ["H", 0.8333, 0.5, 0.3447], ["H", 0.0, 0.8333, 0.3447], ["H", 0.0, 0.3333, 0.3447], ["Si", 0.999, 0.5015, 0.9993], ["Si", 0.169, 0.8345, 0.999], ["Si", 0.0036, 0.0012, 0.9992], ["Si", 0.1645, 0.3318, 0.0024], ["Si", 0.3301, 0.6615, 0.999], ["Si", 0.333, 0.1651, 0.9984], ["Si", 0.5009, 0.4988, 0.0006], ["Si", 0.6651, 0.8295, 0.999], ["Si", 0.4984, 0.9992, 0.0007], ["Si", 0.67, 0.3332, 0.0005], ["Si", 0.8345, 0.6656, 0.0007], ["Si", 0.8302, 0.1647, 0.0011], ["C", 0.1671, 0.6666, 0.0129], ["C", 0.3326, 0.9999, 0.0136], ["C", 0.1678, 0.1663, 0.0141], ["C", 0.3337, 0.4989, 0.014], ["C", 0.498, 0.8297, 0.0127], ["C", 0.5003, 0.3318, 0.0128], ["C", 0.6669, 0.6655, 0.0139], ["C", 0.8332, 0.9976, 0.0129], ["C", 0.6654, 0.1648, 0.0146], ["C", 0.8349, 0.5008, 0.0144], ["C", 0.0019, 0.8339, 0.0129], ["C", 0.9975, 0.3336, 0.0139], ["Si", 0.1668, 0.6669, 0.0551], ["Si", 0.3329, 0.0, 0.0552], ["Si", 0.167, 0.1661, 0.0555], ["Si", 0.3338, 0.5002, 0.0557], ["Si", 0.4993, 0.8321, 0.055], ["Si", 0.4997, 0.3327, 0.0551], ["Si", 0.6666, 0.6665, 0.0555], ["Si", 0.8332, 0.9991, 0.0551], ["Si", 0.6664, 0.1663, 0.0558], ["Si", 0.8339, 0.5002, 0.0556], ["Si", 0.0006, 0.8337, 0.0551], ["Si", 0.999, 0.3336, 0.0556], ["C", 0.1667, 0.5, 0.0693], ["C", 0.3333, 0.8333, 0.0693], ["C", 0.1667, 1.0, 0.0693], ["C", 0.3333, 0.3333, 0.0693], ["C", 0.5, 0.6667, 0.0693], ["C", 0.5, 0.1667, 0.0693], ["C", 0.6667, 0.5, 0.0693], ["C", 0.8333, 0.8333, 0.0693], ["C", 0.6667, 1.0, 0.0693], ["C", 0.8333, 0.3333, 0.0693], ["C", 0.0, 0.6667, 0.0693], ["C", 0.0, 0.1667, 0.0693], ["Si", 0.1667, 0.5, 0.111], ["Si", 0.3333, 0.8333, 0.111], ["Si", 0.1667, 1.0, 0.111], ["Si", 0.3333, 0.3333, 0.111], ["Si", 0.5, 0.6667, 0.111], ["Si", 0.5, 0.1667, 0.111], ["Si", 0.6667, 0.5, 0.111], ["Si", 0.8333, 0.8333, 0.111], ["Si", 0.6667, 1.0, 0.111], ["Si", 0.8333, 0.3333, 0.111], ["Si", 0.0, 0.6667, 0.111], ["Si", 0.0, 0.1667, 0.111], ["C", 0.1667, 0.6667, 0.125], ["C", 0.3333, 0.0, 0.125], ["C", 0.1667, 0.1667, 0.125], ["C", 0.3333, 0.5, 0.125], ["C", 0.5, 0.8333, 0.125], ["C", 0.5, 0.3333, 0.125], ["C", 0.6667, 0.6667, 0.125], ["C", 0.8333, 0.0, 0.125], ["C", 0.6667, 0.1667, 0.125], ["C", 0.8333, 0.5, 0.125], ["C", 0.0, 0.8333, 0.125], ["C", 0.0, 0.3333, 0.125], ["Si", 0.1667, 0.6667, 0.1666], ["Si", 0.3333, 0.0, 0.1666], ["Si", 0.1667, 0.1667, 0.1666], ["Si", 0.3333, 0.5, 0.1666], ["Si", 0.5, 0.8333, 0.1666], ["Si", 0.5, 0.3333, 0.1666], ["Si", 0.6667, 0.6667, 0.1666], ["Si", 0.8333, 0.0, 0.1666], ["Si", 0.6667, 0.1667, 0.1666], ["Si", 0.8333, 0.5, 0.1666], ["Si", 0.0, 0.8333, 0.1666], ["Si", 0.0, 0.3333, 0.1666], ["C", 1.0, 0.5, 0.1803], ["C", 0.1667, 0.8333, 0.1803], ["C", 0.0, 0.0, 0.1803], ["C", 0.1667, 0.3333, 0.1803], ["C", 0.3333, 0.6667, 0.1803], ["C", 0.3333, 0.1667, 0.1803], ["C", 0.5, 0.5, 0.1803], ["C", 0.6667, 0.8333, 0.1803], ["C", 0.5, 1.0, 0.1803], ["C", 0.6667, 0.3333, 0.1803], ["C", 0.8333, 0.6667, 0.1803], ["C", 0.8333, 0.1667, 0.1803], ["Si", 1.0, 0.5, 0.2221], ["Si", 0.1667, 0.8333, 0.2221], ["Si", 0.0, 0.0, 0.2221], ["Si", 0.1667, 0.3333, 0.2221], ["Si", 0.3333, 0.6667, 0.2221], ["Si", 0.3333, 0.1667, 0.2221], ["Si", 0.5, 0.5, 0.2221], ["Si", 0.6667, 0.8333, 0.2221], ["Si", 0.5, 1.0, 0.2221], ["Si", 0.6667, 0.3333, 0.2221], ["Si", 0.8333, 0.6667, 0.2221], ["Si", 0.8333, 0.1667, 0.2221], ["C", 0.1667, 0.6667, 0.236], ["C", 0.3333, 0.0, 0.236], ["C", 0.1667, 0.1667, 0.236], ["C", 0.3333, 0.5, 0.236], ["C", 0.5, 0.8333, 0.236], ["C", 0.5, 0.3333, 0.236], ["C", 0.6667, 0.6667, 0.236], ["C", 0.8333, 0.0, 0.236], ["C", 0.6667, 0.1667, 0.236], ["C", 0.8333, 0.5, 0.236], ["C", 0.0, 0.8333, 0.236], ["C", 0.0, 0.3333, 0.236], ["H", 0.1667, 0.6667, 0.2596], ["H", 0.3333, 0.0, 0.2596], ["H", 0.1667, 0.1667, 0.2596], ["H", 0.3333, 0.5, 0.2596], ["H", 0.5, 0.8333, 0.2596], ["H", 0.5, 0.3333, 0.2596], ["H", 0.6667, 0.6667, 0.2596], ["H", 0.8333, 0.0, 0.2596], ["H", 0.6667, 0.1667, 0.2596], ["H", 0.8333, 0.5, 0.2596], ["H", 0.0, 0.8333, 0.2596], ["H", 0.0, 0.3333, 0.2596], ["O", 0.1913, 0.5523, 0.6877], ["Zr", 0.1012, 0.3509, 0.8792], ["Zr", 0.2232, 0.0288, 0.9268], ["O", 0.6904, 0.3379, 0.9654], ["Zr", 0.163, 0.3151, 0.8138], ["O", 0.6661, 0.8363, 0.6388], ["O", 0.5149, 0.8377, 0.8094], ["O", 0.5771, 0.6218, 0.846], ["O", 0.5477, 0.1239, 0.7585], ["Zr", 0.813, 0.3902, 0.9298], ["O", 0.983, 0.5931, 0.9078], ["O", 0.8549, 0.5963, 0.8567], ["O", 0.5005, 0.5098, 0.6408], ["O", 0.9696, 0.3238, 0.9148], ["O", 0.3526, 0.133, 0.8938], ["Zr", 0.9931, 0.1677, 0.9381], ["O", 0.8872, 0.8696, 0.8448], ["Zr", 0.7045, 0.4948, 0.6724], ["O", 0.2136, 0.26, 0.8545], ["O", 0.1151, 0.7655, 0.706], ["O", 0.7969, 0.1251, 0.7437], ["Zr", 0.4484, 0.3959, 0.7265], ["O", 0.1914, 0.2749, 0.9146], ["Zr", 0.0164, 0.7744, 0.8769], ["O", 0.603, 0.6602, 0.7886], ["O", 0.819, 0.1507, 0.6415], ["O", 0.6609, 0.8169, 0.9625], ["O", 0.0822, 0.4078, 0.8392], ["O", 0.5377, 0.3099, 0.6968], ["Nb", 0.4227, 0.6756, 0.7735], ["O", 0.2461, 0.5545, 0.9043], ["Zr", 0.5047, 0.4537, 0.8089], ["O", 0.1737, 0.339, 0.6402], ["O", 0.3173, 0.2352, 0.8064], ["O", 0.0014, 0.9735, 0.7356], ["O", 0.9397, 0.1452, 0.8687], ["Nb", 0.9237, 0.0682, 0.757], ["O", 0.3315, 0.659, 0.6396], ["O", 0.3175, 0.7343, 0.8536], ["O", 0.5839, 0.57, 0.6978], ["O", 0.1969, 0.8437, 0.9067], ["Zr", 0.631, 0.014, 0.9329], ["Zr", 0.3246, 0.1407, 0.8506], ["O", 0.4778, 0.8428, 0.911], ["Zr", 0.6901, 0.6661, 0.9368], ["O", 0.0188, 0.0182, 0.9627], ["Zr", 0.4572, 0.7166, 0.8787], ["Zr", 0.3248, 0.4684, 0.9362], ["O", 0.319, 0.1802, 0.7414], ["O", 0.3321, 0.1766, 0.6399], ["O", 0.3092, 0.3684, 0.6917], ["O", 0.5004, 0.5083, 0.9636], ["Zr", 0.2598, 0.768, 0.677], ["O", 0.2621, 0.6925, 0.7856], ["Zr", 0.989, 0.3962, 0.6767], ["Nb", 0.4029, 0.1428, 0.776], ["O", 0.1587, 0.3328, 0.9662], ["Zr", 0.1765, 0.9482, 0.7261], ["O", 0.6608, 0.8855, 0.8637], ["Zr", 0.6905, 0.8187, 0.8197], ["Nb", 0.1445, 0.1861, 0.6692], ["O", 0.833, 0.9573, 0.7897], ["Zr", 0.4108, 0.5756, 0.6728], ["O", 0.0212, 0.0375, 0.6412], ["O", 0.6795, 0.1929, 0.9131], ["O", 0.6417, 0.3251, 0.6417], ["O", 0.9996, 0.4892, 0.6393], ["O", 0.0424, 0.9711, 0.8985], ["O", 0.8153, 0.6432, 0.6416], ["O", 0.1808, 0.9039, 0.8468], ["O", 0.7945, 0.7422, 0.8973], ["O", 0.1892, 0.8323, 0.642], ["Zr", 0.4505, 0.1366, 0.6715], ["O", 0.3796, 0.5251, 0.7467], ["O", 0.5022, 0.5761, 0.9068], ["O", 0.3775, 0.9732, 0.704], ["O", 0.8299, 0.6648, 0.9645], ["O", 0.2191, 0.0797, 0.6887], ["O", 0.8513, 0.4544, 0.6909], ["O", 0.0697, 0.2329, 0.7747], ["O", 0.5338, 0.3753, 0.7706], ["Zr", 0.32, 0.8426, 0.8181], ["O", 0.3411, 0.4971, 0.8064], ["O", 0.1752, 0.8366, 0.9623], ["O", 0.6871, 0.4763, 0.9153], ["O", 0.5292, 0.3511, 0.8466], ["O", 0.8288, 0.1615, 0.9644], ["O", 0.3101, 0.6346, 0.962], ["O", 0.2498, 0.9486, 0.7699], ["O", 0.6362, 0.1223, 0.6871], ["O", 0.7384, 0.9556, 0.6991], ["O", 0.0013, 0.5126, 0.9626], ["Nb", 0.8577, 0.9548, 0.8786], ["O", 0.0154, 0.2176, 0.6904], ["O", 0.5005, 0.0004, 0.965], ["Zr", 0.5932, 0.0174, 0.7267], ["Zr", 0.6646, 0.525, 0.8734], ["O", 0.4225, 0.0683, 0.8179], ["O", 0.5117, 0.8257, 0.7474], ["O", 0.4709, 0.7971, 0.6848], ["Nb", 0.6693, 0.9778, 0.6653], ["Zr", 0.1613, 0.674, 0.9326], ["O", 0.3245, 0.1584, 0.9624], ["O", 0.8105, 0.9985, 0.9187], ["O", 0.4967, 0.9989, 0.641]]}, "definitions": "The barrier for holes is the channel's valence edge less the insulator's, and that for electrons is the insulator's conduction edge less the channel's. By our own rule, the glass's valence edge passes over one filled level for every 20 anions, which in oxides usually puts it 0.2 to 0.7 eV under the highest, and with nitrogen can put it further. Its conduction edge passes over up to as many empty levels that are spread over fewer than ten atoms.", "run_times": ["r²SCAN and HSE06 on the channel's crystal (8 atoms): 8 s on 16 vCPUs (Intel Xeon).", "melt, quench and vibrations of the glass with PET-MAD, 6 runs (93 atoms): 754 to 887 s each on 4 vCPUs (Intel Xeon).", "r²SCAN relaxation of the glass in the DFT code, 6 runs (93 atoms): 118 to 529 s each on 16 vCPUs (AMD EPYC, Intel Xeon).", "levels of the glass in the DFT code, once with HSE06 and twice with dielectric-dependent PBE0, 6 runs (93 atoms): 171 to 803 s each on 16 vCPUs (AMD EPYC, Intel Xeon).", "melt and quench of the insulator on the channel with PET-MAD, 10 runs (273 atoms): 544 to 1,616 s each on 16 vCPUs (AMD EPYC, Intel Xeon).", "r²SCAN relaxation of the stack in the DFT code, 10 runs (369 atoms): 188 to 646 s each on 16 vCPUs (AMD EPYC, Intel Xeon)."]}